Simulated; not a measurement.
{"material": "amorphous Al₆₁Mg₁₇B₁₄Ti₈ oxide", "nominal_atomic_percent": {"Al": 24.85, "B": 5.7, "Mg": 6.92, "O": 59.27, "Ti": 3.26}, "how_its_cells_were_made": "The learned potential PET-MAD-S 1.6 cooled 6 melts of about 98 atoms (starting temperature 3300 to 3700 K) at 91 to 100 K/ps, with its pressure corrected to DFT's, to 45% of their starting temperature, and then to 300 K in a few ps. VASP, in r²SCAN+rVV10 without spin, then relaxed each glass's atoms and volume at 0 K. Springs kept the hot anions from pairing. So fast a quench leaves more disorder than a real glass has, and the composition may really crystallise or unmix.", "cell": "Number 2 of 6. One cell's values scatter about the glass's.", "atoms_in_the_cell": {"Al": 25, "B": 5, "Mg": 7, "O": 58, "Ti": 3}, "structure": {"method": "A learned potential's quench, last relaxed in r²SCAN+rVV10 by our DFT code.", "cubic_cell_side_angstrom": 10.289, "positions_angstrom": {"Al": [[5.72, 0.94, 4.33], [3.39, 4.26, 1.33], [9.1, 7.14, 8.99], [7.25, 6.61, 6.35], [9.43, 7.33, 4.17], [3.26, 2.53, 9.09], [4.21, 6.52, 6.92], [8.2, 4.69, 7.97], [7.81, 9.38, 5.71], [0.87, 2.82, 7.52], [8.56, 1.11, 0.27], [8.5, 5.61, 1.26], [10.01, 1.27, 5.31], [3.97, 9.84, 2.06], [0.25, 9.89, 7.51], [3.09, 4.06, 6.08], [9.02, 8.46, 1.68], [4.94, 10.15, 9.89], [1.23, 8.92, 3.09], [1.18, 7.17, 7.81], [2.69, 0.88, 4.58], [0.1, 3.48, 1.87], [3.7, 7.08, 10.05], [4.27, 1.25, 6.96], [1.97, 6.57, 4.95]], "B": [[2.54, 9.06, 5.82], [5.5, 4.86, 3.3], [7.4, 9.92, 8.53], [5.17, 7.13, 2.15], [7.25, 3.38, 9.54]], "Mg": [[9.76, 4.49, 5.62], [6.38, 7.36, 9.49], [5.14, 8.21, 4.59], [1.22, 6.43, 1.55], [0.0, 4.15, 9.58], [5.61, 2.43, 1.4], [6.13, 3.65, 6.31]], "O": [[1.6, 8.75, 6.85], [3.32, 7.86, 5.45], [4.15, 0.47, 3.61], [2.69, 5.01, 4.46], [2.08, 7.57, 9.33], [5.67, 7.16, 6.11], [4.93, 0.65, 1.12], [8.72, 6.81, 2.61], [8.7, 2.44, 5.06], [7.14, 9.45, 7.3], [2.18, 9.83, 1.89], [7.65, 6.52, 8.11], [1.94, 3.52, 2.09], [2.36, 6.12, 6.87], [6.45, 9.41, 9.47], [1.24, 3.73, 6.03], [8.26, 7.18, 0.25], [9.91, 8.34, 8.12], [3.21, 2.61, 4.79], [1.58, 3.08, 9.11], [8.42, 10.01, 1.26], [6.8, 3.52, 8.26], [9.58, 3.58, 7.76], [4.71, 8.32, 2.64], [0.68, 1.24, 6.86], [4.79, 4.09, 2.42], [7.87, 4.95, 6.2], [9.76, 2.34, 0.74], [8.1, 4.5, 9.86], [4.24, 0.97, 8.72], [5.59, 1.75, 5.92], [0.39, 8.17, 0.99], [6.63, 1.9, 3.13], [8.44, 0.44, 8.88], [4.59, 4.83, 6.49], [4.64, 6.87, 8.6], [0.0, 5.93, 8.6], [9.79, 8.89, 3.36], [9.39, 10.04, 5.9], [1.88, 9.56, 4.6], [10.14, 3.9, 3.58], [8.15, 7.68, 5.32], [1.09, 10.28, 9.18], [6.5, 9.71, 4.61], [7.09, 2.3, 0.07], [5.34, 6.86, 0.83], [3.33, 2.73, 7.33], [6.27, 4.28, 4.29], [2.93, 5.85, 0.82], [3.76, 8.92, 0.17], [0.18, 6.37, 5.23], [3.38, 0.02, 6.12], [10.22, 5.06, 1.05], [7.84, 4.23, 2.16], [1.04, 1.59, 4.14], [1.66, 7.22, 3.27], [4.1, 3.22, 0.13], [5.5, 6.24, 3.19]], "Ti": [[7.73, 3.24, 3.65], [1.7, 9.14, 0.03], [1.72, 3.46, 4.0]]}}, "density": {"method": "The volume that VASP's r²SCAN+rVV10 gave after the learned potential's quench.", "known_error": "It was 4% from the measured density (root mean square) in 45 oxide glasses and dense films.", "g_per_cm3": 3.0}, "thermal_conductivity": {"method": "Calculated by the harmonic theory of Allen and Feldman, in r²SCAN+rVV10 without spin, by our plane-wave PAW DFT code. That relaxed the cell's atoms again at its volume, to 0.003 eV/Å, and found its force constants by perturbation theory, at 500 eV and Γ. They were interpolated to 4×4×4 wavevectors, with the long-ranged forces of the Born charges. A mode's diffusivity sums its couplings to the others by the heat flux, and we gave that sum's delta function a Gaussian's standard deviation of 1.5 meV, which is four spacings of the lower half of the modes. The modes have Bose–Einstein statistics, and the structure is frozen at every temperature. Anharmonicity, the long free paths of sound waves, any electrons' heat and a film's interfaces are left out.", "known_error": "It usually reads low, and it failed its check on films. For about 55 bulk oxide glasses at room temperature, it gave a median 0.8 of the measured value, and 0.65 to 1.1 for eight in ten. About a quarter of those were measured as diffusivities, which we multiplied by our own heat capacities. For 19 oxide and nitride films the median was 0.8 too, but that range was 0.5 to 1.6, and it predicted the changes between one laboratory's films no better than assuming none. In–Zn and In–Ga–Zn oxides read 0.45 to 0.75, and no oxide of Hf or Zr could be checked. Other temperatures are nearly unchecked, and the cold values can be much lower still, as Si₃N₄'s was at 100 K.", "at_300_k_w_per_m_k": 1.26, "along_x_y_and_z_at_300_k_w_per_m_k": [1.14, 1.27, 1.39], "by_temperature_w_per_m_k": {"100 K": 0.527, "150 K": 0.804, "200 K": 1.01, "250 K": 1.16, "300 K": 1.26, "400 K": 1.4, "500 K": 1.48, "600 K": 1.53}}, "dielectric_response": {"method": "Perturbation theory in r²SCAN+rVV10 by our DFT code, on a shifted 2×2×2 mesh, with the ions' part from the harmonic modes at Γ. One soft mode can dominate that part in a cell.", "known_error": "These weren't themselves checked against measurements. In 356 oxide cells both constants were a median 2% above those of a method in VASP, whose static constant erred by about 25% against measured oxides. That one was 1.6 to 1.8 times too high for five of nine films with much La or Zr, and only 0.4 to 0.6 of the four highest measured constants, those of Nb₂O₅, SrTa₂O₆, LaLuO₃ and a bismuth borate.", "electronic_dielectric_constant": 2.87, "static_dielectric_constant": 8.91, "mean_born_charges_e": {"Al": 2.75, "B": 2.25, "Mg": 2.05, "O": -1.83, "Ti": 3.87}}, "run_times": ["r²SCAN+rVV10 relaxation, perturbation theory with a field and Allen–Feldman sums in our DFT code (98 atoms): 369 s on 16 vCPUs (AMD EPYC)."]}